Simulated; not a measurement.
{"formula": "Ca2Pd3O8", "space_group": "C2/m", "property": "orbital make-up of the electronic states", "method": {"name": "r²SCAN, with Löwdin's projections of the states", "program": "our DFT code", "known_error": "In our tests on 61 crystals, our DFT code and VASP agreed within 0.05 eV on a centre and 1 point on a share nine times in ten, but another choice of orbitals often changes a share by 10 to 60% of itself, and typically moves a centre by 0.1 eV, or by 0.3 for an early metal's d and 0.7 for a metal's p."}, "notes": ["Our DFT code projects the states on free atoms' orbitals, made orthogonal by Löwdin's method, and our own script averages over energy, so counts and shares are approximate.", "A shell's centre is the mean energy of the middle 80% of its filled states, over all its element's atoms, and its marks are the means around their 10% and 90% points. Its count includes its share of the bonds, so a formally empty shell has one too.", "What a shell has below the lowest energy that is counted, as in the 2s bands of N, O and F, is left out, so its count can be short.", "Energies are from the valence-band top, and states are counted down to −12 eV. A shell may have gaps between its marks, so its centre is a mean and needn't be a level. Weight in a distant band can pull a mark far out, and the centre too.", "The shares of the highest filled and the lowest empty state are means over any states that are degenerate with them. Those within 0.3 eV can differ, since a flatter band nearby can outweigh that state.", "The rest of the states lies in shells that aren't named, such as most elements' outer s, or in no orbital, as between the atoms. Most metals' empty p shells aren't projected on, so their neighbours' counts and shares take in part of that weight.", "The empty d shell of Ca is projected on for the shares, and not for the counts.", "The d shell of Ca is wide enough to take in part of the neighbours' states, so its weight in the filled states can be too high.", "The remaining notes are on the crystal's structure and ground state.", "In our tests on compounds of Rh, Ir, Pd, Pt or Au with oxygen or a halogen, the gap in r²SCAN was typically 30 to 50% narrower than HSE06's, which may itself be too wide."], "structure": {"cell": {"a": 11.07, "b": 6.129, "c": 5.191, "beta": 109.93}, "sites": [["Ca", "4i", 0.2791, 0, 0.8422], ["Pd", "2a", 0, 0, 0], ["Pd", "4h", 0, 0.2538, 0.5], ["O", "4i", 0.099, 0, 0.4069], ["O", "4i", 0.3964, 0, 0.5549], ["O", "8j", 0.1078, 0.2234, 0.8958]], "relaxed_in": "r²SCAN", "starting_structure": "a calculated one from the Open Quantum Materials Database"}, "values": {"filled_shells": {"Pd 4d": {"electrons_per_atom": 7.8, "centre_eV": -3.8, "lower_mark_eV": -6.2, "upper_mark_eV": -0.7}, "O 2p": {"electrons_per_atom": 4.9, "centre_eV": -2.94, "lower_mark_eV": -5.9, "upper_mark_eV": -0.6}}, "shares_within_0.3_eV_of_the_valence_band_top_percent": {"O 2p": 62, "Pd 4d": 33, "Ca 3d": 2, "the rest": 3}, "shares_within_0.3_eV_of_the_conduction_band_bottom_percent": {"Pd 4d": 46, "O 2p": 41, "Ca 3d": 4, "the rest": 10}, "shares_of_the_highest_filled_state_percent": {"O 2p": 67, "Pd 4d": 29, "Ca 3d": 3, "the rest": 2}, "shares_of_the_lowest_empty_state_percent": {"Pd 4d": 47, "O 2p": 37, "Ca 3d": 5, "the rest": 11}}, "ground_state": {"method": "r²SCAN", "program": "our DFT code", "energy_above_hull_meV_per_atom": 5, "magnetic_order": "none"}, "notes_on_the_results": {"notes": ["The remaining notes are on the crystal's structure and ground state.", "The crystal lies 5 meV per atom above another structure of this formula, one built by analogy with a form of Ca₂Pt₃O₈, in space group R-3m."]}, "run_times": {"this_property": ["Our DFT code, r²SCAN single point with density of states, 2 runs (13 atoms, 5×5×5 k-mesh, 1,452-point k-mesh for the density of states): 16 to 24 s each on 16 vCPUs (AMD EPYC).", "Of these, the runs added for the analysis of the shells (methods run: r²SCAN) used 4.3 vCPU-minutes.", "Of these, the runs added for the analysis of the band edges (methods run: r²SCAN) used 6.4 vCPU-minutes.", "A calculation may also rest on runs that weren't added for it."]}}